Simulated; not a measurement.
{"material": "amorphous SiO₂/largely crystalline HfO₂ with an oxide layer of Be, at 10.9×10¹⁴ cations/cm²", "family": "thinner and thicker dipole layers between amorphous silica and largely crystalline hafnia", "design": {"dopant": "Be", "codopant": null, "share": 50, "cations": 12}, "added_cations_1e14_per_cm2": {"Be": 10.88}, "method": "Learned potentials made this structure. NEP89 quenched the two films, and PET-MAD relaxed them, and then, with every mass set to 25 u, melted the middle of the stack at 5000 K, held it at 3200 K for 4.5 ps, cooled it to 1400 K in 9 ps and then to 100 K, and relaxed it. r²SCAN at 500 eV (PAW, Γ point, dipole correction) then relaxed it for up to 12 steps, towards 0.12 eV/Å. Atoms tagged 0 stayed where the potentials put them, and those tagged 2 moved as one body. The undoped stacks' and crystalline oxides' values were calculated beforehand in the DFT code, with the same PAW files. A threshold shift is the vacuum step of a blank, which is the same stack with a layer of HfO₂, less this stack's. The blank's layer has as many cations as this one. What HSE06 adds to the blank is taken from a blank with eight. No cell was tested for whether bonds still join the silica to the hafnia.", "check_against_measurements": "At this dose the method failed its check. With La, Al and Y, mean shifts from the blank were 0.37 V off, where predicting no shift gives 0.29, though the three came out in the measured order. From the stack with no layer, which wasn't the check's zero, they were 0.20 V off. The measured values were interpolated or scaled from other doses, and the other elements and quantities are unchecked at this one. No measured shift was compared for Be.", "limits": "There is no silicon channel, gate metal or fixed charge, and the layer was put at the interface by hand. The potentials have no explicit long-range electrostatics. PET-MAD's energies favour large dipoles more than r²SCAN's do, so it probably exaggerates differences between layers. The slab's free faces can set its gap. The melt's height is fixed by an assumed volume for each oxide, which the added thickness mostly repeats.", "note": "This is one small glass. Its step scatters from glass to glass by 0.6 to 1.2 V, depending on the layer, so only the mean of many is a prediction. A state's shares are as the DFT code divides it among the atoms, and another division would give other shares.", "zero_of_the_shifts": "The blank only adds HfO₂ to HfO₂, which should shift nothing, yet its vacuum step lies 0.41 ± 0.05 V from that of the stack with no layer, for an unknown cause. So the zero of these shifts is unsure by about that much, and those from the blank were mostly more negative than the measured ones. This layer's mean shift is negative from the blank and positive from the stack with no layer, so the calculation doesn't show which way it moves a threshold.", "threshold_shift_of_all_cells_V": {"mean": -0.054, "standard_error": 0.084, "cells": 128, "mean_from_the_stack_with_no_layer": 0.356}, "r2SCAN": {"vacuum_step_hafnia_less_silica_eV": -1.404, "slab_gap_eV": 3.682, "highest_filled_state_shares": {"O": 0.95, "Si": 0.0, "Hf": 0.04, "Be": 0.01}, "lowest_empty_state_shares": {"O": 0.48, "Si": 0.0, "Hf": 0.52, "Be": 0.0}, "threshold_shift_V": -0.48, "largest_force_left_eV_per_angstrom": 0.08, "dopants": {"Be": {"effective_coordination_number": 3.43, "oxygen_bond_angstrom": 1.613, "share_of_its_oxygens_on_Si": 0.17, "share_of_its_oxygens_on_Hf": 0.97}}, "Si_O_Si_bridges": 43, "oxygens_on_one_Si": 10, "O_O_bonds": 0}, "structure_from_the_learned_potentials": {"cell_angstrom": [10.5, 10.5, 28.0], "elements": "O O O Si O O O Si Si Si O O O O Si O O O O O O O O O O Si Si O O O Si Si O Si O O Si O O O Si Si Si O Si O O Si O O O O O O O O Si O Si O O Si Si O Si O Si Si O Si O O O Hf O O Hf O O Hf O O O Hf O O Hf Hf Hf O O Hf Hf O O O Hf Hf O O O O O O O Hf O Hf Hf Hf O O O O O O O Hf O O Hf O O Hf O Hf O O O Hf Hf O Hf O O O O O O O O Hf Hf O O Be O Be O O O Be O O Be O Be O Be Be O O Be Be O Be Be Be", "tags": "100111011010110110000010100110101110001000001010011100100010110000110111221221111112122221112211212222122111121212221111221121111111212112222121111111111111111111111111", "positions_angstrom": [[6.432, 9.474, 12.731], [8.244, 7.063, 5.035], [1.873, 1.411, 6.854], [1.088, 2.023, 11.968], [7.893, 7.512, 13.509], [3.566, 5.516, 12.277], [1.326, 9.439, 7.124], [6.772, 6.289, 10.595], [9.68, 2.608, 9.493], [7.905, 9.722, 8.331], [6.043, 1.202, 11.457], [9.821, 8.393, 6.313], [7.382, 7.764, 10.905], [0.179, 0.883, 12.818], [4.308, 3.884, 6.244], [1.313, 9.315, 11.704], [4.169, 3.976, 10.362], [9.495, 9.501, 8.66], [7.973, 9.884, 5.12], [5.726, 4.216, 5.52], [7.394, 2.097, 5.388], [3.8, 10.243, 7.349], [0.066, 8.789, 13.879], [7.485, 3.846, 7.437], [7.355, 5.862, 9.155], [7.238, 3.66, 5.824], [0.405, 1.994, 6.604], [0.306, 2.492, 10.628], [7.219, 5.306, 11.806], [1.698, 5.361, 7.59], [5.323, 0.096, 12.397], [2.68, 9.256, 7.971], [5.172, 6.42, 10.414], [2.583, 10.126, 11.07], [8.428, 1.766, 10.105], [7.784, 0.582, 7.45], [1.443, 4.853, 6.06], [3.001, 4.612, 5.549], [5.232, 4.113, 16.822], [8.394, 4.509, 5.045], [8.338, 4.94, 8.295], [3.43, 1.327, 7.244], [1.965, 6.646, 8.53], [0.536, 7.417, 8.586], [7.696, 8.563, 12.266], [4.382, 4.26, 7.848], [9.306, 4.174, 9.33], [0.031, 8.687, 7.716], [7.431, 8.528, 7.292], [2.535, 9.708, 9.52], [4.039, 9.828, 11.751], [7.5, 9.287, 15.436], [0.649, 3.451, 5.967], [0.347, 5.81, 5.256], [6.949, 10.217, 9.56], [4.195, 2.248, 6.156], [9.213, 5.822, 5.572], [9.158, 5.789, 7.198], [6.493, 3.071, 16.939], [9.852, 1.128, 5.724], [1.043, 4.831, 15.118], [0.014, 9.766, 12.559], [8.248, 0.815, 5.896], [3.086, 7.684, 7.911], [8.273, 8.459, 5.877], [10.147, 2.132, 7.999], [3.848, 5.535, 10.73], [4.667, 3.195, 9.065], [3.798, 1.894, 8.716], [6.879, 1.307, 10.053], [2.551, 6.119, 9.931], [6.132, 2.521, 9.275], [9.189, 1.0, 20.689], [5.266, 9.836, 21.39], [5.294, 5.973, 19.002], [3.992, 2.694, 22.587], [5.465, 6.157, 21.077], [8.328, 1.297, 15.037], [9.514, 7.855, 20.158], [4.059, 4.393, 18.511], [9.197, 8.221, 17.48], [2.253, 7.075, 13.826], [2.228, 9.432, 15.194], [2.885, 7.719, 22.334], [6.061, 1.58, 16.381], [1.097, 4.37, 20.894], [5.359, 2.624, 21.047], [7.819, 0.957, 22.225], [0.427, 6.366, 20.877], [4.147, 3.591, 14.418], [0.332, 6.255, 18.759], [6.004, 0.631, 18.418], [2.645, 4.372, 22.196], [3.446, 9.674, 22.782], [9.056, 3.954, 20.43], [7.165, 7.0, 20.061], [0.026, 2.568, 21.154], [1.273, 9.405, 17.107], [6.064, 8.105, 21.879], [6.914, 5.944, 22.574], [3.851, 4.277, 20.551], [6.379, 4.342, 20.67], [8.243, 5.786, 18.168], [8.779, 9.478, 22.187], [1.19, 8.314, 21.424], [7.562, 5.122, 13.732], [4.848, 9.885, 17.133], [2.559, 4.77, 13.779], [4.37, 7.932, 18.526], [8.04, 7.578, 21.748], [5.92, 5.748, 14.703], [9.188, 2.627, 22.707], [2.414, 0.706, 16.91], [1.514, 2.702, 22.759], [1.615, 6.128, 22.638], [1.169, 0.711, 21.219], [10.011, 10.193, 16.142], [3.941, 10.343, 15.49], [6.692, 3.184, 13.857], [2.588, 8.711, 18.301], [10.276, 9.807, 20.626], [3.918, 7.747, 20.676], [0.004, 10.102, 18.632], [1.241, 2.244, 17.33], [6.202, 0.014, 22.965], [6.308, 7.626, 15.423], [5.562, 9.392, 19.406], [0.026, 2.537, 18.871], [0.178, 2.289, 15.698], [1.398, 5.76, 16.962], [8.911, 3.778, 18.469], [4.536, 8.38, 14.883], [7.951, 4.27, 22.072], [1.562, 3.248, 12.867], [6.482, 0.895, 20.66], [3.048, 6.177, 18.096], [4.878, 2.438, 18.882], [6.712, 2.709, 22.555], [9.344, 6.003, 22.084], [3.868, 0.897, 20.711], [4.07, 5.985, 22.596], [9.26, 8.246, 15.407], [2.744, 1.093, 22.358], [6.109, 7.425, 17.337], [0.795, 7.582, 16.074], [5.248, 2.609, 13.967], [3.503, 5.807, 15.492], [9.409, 7.096, 18.596], [2.323, 3.834, 17.531], [4.858, 0.901, 13.803], [2.364, 1.191, 11.386], [9.154, 9.828, 17.685], [9.098, 3.851, 14.176], [8.361, 6.401, 15.519], [1.453, 8.165, 14.492], [9.023, 9.472, 11.985], [8.538, 5.353, 16.619], [7.725, 3.955, 16.381], [10.297, 3.87, 15.26], [7.495, 0.368, 16.02], [7.264, 2.646, 18.362], [10.035, 4.548, 16.889], [3.492, 7.15, 14.668], [9.773, 1.06, 15.416], [7.787, 0.115, 17.636], [6.842, 6.516, 18.589], [4.742, 4.798, 15.378], [8.065, 2.646, 14.373]]}, "structure_after_r2SCAN": {"cell_angstrom": [10.5, 10.5, 28.0], "elements": "O O O Si O O O Si Si Si O O O O Si O O O O O O O O O O Si Si O O O Si Si O Si O O Si O O O Si Si Si O Si O O Si O O O O O O O O Si O Si O O Si Si O Si O Si Si O Si O O O Hf O O Hf O O Hf O O O Hf O O Hf Hf Hf O O Hf Hf O O O Hf Hf O O O O O O O Hf O Hf Hf Hf O O O O O O O Hf O O Hf O O Hf O Hf O O O Hf Hf O Hf O O O O O O O O Hf Hf O O Be O Be O O O Be O O Be O Be O Be Be O O Be Be O Be Be Be", "tags": "100111011010110110000010100110101110001000001010011100100010110000110111221221111112122221112211212222122111121212221111221121111111212112222121111111111111111111111111", "positions_angstrom": [[6.405, 9.472, 12.723], [8.244, 7.063, 5.035], [1.873, 1.411, 6.854], [1.073, 2.032, 11.964], [7.868, 7.505, 13.494], [3.567, 5.536, 12.281], [1.326, 9.439, 7.124], [6.758, 6.298, 10.574], [9.676, 2.61, 9.487], [7.905, 9.722, 8.331], [6.029, 1.202, 11.445], [9.821, 8.393, 6.313], [7.359, 7.775, 10.893], [0.162, 0.893, 12.809], [4.308, 3.884, 6.244], [1.283, 9.329, 11.7], [4.164, 3.976, 10.366], [9.495, 9.501, 8.66], [7.973, 9.884, 5.12], [5.726, 4.216, 5.52], [7.394, 2.097, 5.388], [3.8, 10.243, 7.349], [0.023, 8.806, 13.883], [7.485, 3.846, 7.437], [7.357, 5.876, 9.14], [7.238, 3.66, 5.824], [0.405, 1.994, 6.604], [0.303, 2.494, 10.619], [7.197, 5.308, 11.776], [1.698, 5.361, 7.59], [5.303, 0.1, 12.384], [2.68, 9.256, 7.971], [5.157, 6.42, 10.388], [2.562, 10.131, 11.069], [8.424, 1.767, 10.096], [7.784, 0.582, 7.45], [1.443, 4.853, 6.06], [3.001, 4.612, 5.549], [5.166, 4.084, 16.803], [8.394, 4.509, 5.045], [8.338, 4.94, 8.295], [3.43, 1.327, 7.244], [1.965, 6.646, 8.53], [0.536, 7.417, 8.586], [7.672, 8.566, 12.258], [4.382, 4.26, 7.848], [9.305, 4.178, 9.331], [0.031, 8.687, 7.716], [7.431, 8.528, 7.292], [2.517, 9.716, 9.519], [4.022, 9.829, 11.738], [7.44, 9.267, 15.42], [0.649, 3.451, 5.967], [0.347, 5.81, 5.256], [6.943, 10.221, 9.553], [4.195, 2.248, 6.156], [9.213, 5.822, 5.572], [9.158, 5.789, 7.198], [6.408, 3.028, 16.936], [9.852, 1.128, 5.724], [1.009, 4.813, 15.123], [-0.015, 9.776, 12.562], [8.248, 0.815, 5.896], [3.086, 7.684, 7.911], [8.273, 8.459, 5.877], [10.147, 2.132, 7.999], [3.841, 5.537, 10.731], [4.664, 3.197, 9.068], [3.798, 1.894, 8.716], [6.875, 1.309, 10.045], [2.539, 6.111, 9.932], [6.129, 2.525, 9.27], [9.066, 0.946, 20.67], [5.142, 9.782, 21.37], [5.192, 5.923, 18.976], [3.868, 2.64, 22.568], [5.341, 6.103, 21.058], [8.269, 1.29, 15.052], [9.388, 7.806, 20.136], [3.97, 4.353, 18.484], [9.107, 8.194, 17.466], [2.184, 7.072, 13.826], [2.184, 9.424, 15.184], [2.762, 7.665, 22.314], [5.977, 1.543, 16.357], [0.974, 4.316, 20.875], [5.235, 2.57, 21.028], [7.696, 0.903, 22.206], [0.304, 6.312, 20.858], [4.115, 3.593, 14.398], [0.23, 6.229, 18.744], [5.926, 0.582, 18.404], [2.522, 4.319, 22.177], [3.322, 9.62, 22.763], [8.925, 3.892, 20.407], [7.044, 6.947, 20.04], [-0.097, 2.514, 21.135], [1.229, 9.402, 17.098], [5.941, 8.051, 21.859], [6.79, 5.89, 22.555], [3.728, 4.223, 20.532], [6.256, 4.288, 20.651], [8.146, 5.744, 18.153], [8.656, 9.424, 22.168], [1.067, 8.26, 21.405], [7.55, 5.118, 13.704], [4.781, 9.845, 17.102], [2.527, 4.8, 13.777], [4.284, 7.886, 18.497], [7.917, 7.524, 21.729], [5.915, 5.73, 14.681], [9.064, 2.573, 22.687], [2.363, 0.702, 16.893], [1.391, 2.649, 22.74], [1.492, 6.074, 22.619], [1.046, 0.657, 21.199], [9.945, 10.179, 16.153], [3.889, 10.344, 15.47], [6.658, 3.184, 13.854], [2.527, 8.705, 18.295], [10.153, 9.753, 20.606], [3.795, 7.693, 20.656], [-0.069, 10.064, 18.627], [1.176, 2.216, 17.334], [6.079, -0.04, 22.945], [6.24, 7.614, 15.4], [5.464, 9.345, 19.388], [-0.062, 2.501, 18.858], [0.13, 2.272, 15.699], [1.295, 5.748, 16.967], [8.817, 3.724, 18.442], [4.487, 8.392, 14.84], [7.828, 4.216, 22.053], [1.537, 3.265, 12.855], [6.359, 0.841, 20.641], [2.961, 6.152, 18.064], [4.775, 2.385, 18.851], [6.589, 2.655, 22.536], [9.22, 5.949, 22.065], [3.745, 0.843, 20.692], [3.947, 5.931, 22.577], [9.203, 8.219, 15.398], [2.621, 1.039, 22.338], [6.028, 7.381, 17.311], [0.744, 7.583, 16.067], [5.214, 2.613, 13.945], [3.517, 5.83, 15.446], [9.302, 7.076, 18.58], [2.237, 3.814, 17.511], [4.831, 0.904, 13.782], [2.353, 1.196, 11.397], [9.095, 9.801, 17.659], [9.066, 3.841, 14.182], [8.336, 6.364, 15.508], [1.395, 8.163, 14.504], [8.993, 9.487, 11.987], [8.469, 5.309, 16.614], [7.672, 3.885, 16.397], [10.26, 3.855, 15.257], [7.433, 0.34, 16.01], [7.157, 2.596, 18.369], [9.96, 4.524, 16.881], [3.446, 7.169, 14.636], [9.71, 1.048, 15.432], [7.716, 0.081, 17.628], [6.745, 6.465, 18.566], [4.722, 4.801, 15.342], [8.018, 2.651, 14.394]]}, "run_times": ["melt and quench of 2 cells with the learned potential PET-MAD, 64 runs (168 atoms): 2,757 to 4,748 s each on 4 vCPUs (AMD EPYC, Intel Xeon).", "r²SCAN relaxation, 128 runs (168 atoms): 110 to 756 s each on 16 vCPUs (AMD EPYC, Intel Xeon).", "HSE06 single point, 4 runs (168 atoms): 396 to 638 s each on 16 vCPUs (AMD EPYC, Intel Xeon)."]}